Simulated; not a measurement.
{"title": "CHF₃ breaking its C–F bond, on bare Ru(10-10)", "sort": "an etchant's dissociation", "process": "chemical etching, by neutral molecules or atoms in a vacuum, with no ions, light or solvent", "equation": "the surface + CHF₃(g) → CHF₂ (near the surface, with no covalent bond to it) + F (on 1 Ru)", "notation": "A star marks an atom that is bound to the rest of the solid, a dot a dangling bond, and (g) one molecule or atom in the gas.", "surface": "bare Ru(10-10).", "molecules": ["CHF₃, trifluoromethane"], "series": [{"series": "A molecule breaks one of its bonds on a bare surface (the surface: bare Ru(10-10))", "what_changes": "the etchant", "here": "CHF₃"}, {"series": "A molecule breaks one of its bonds on a bare surface (the etchant: CHF₃)", "what_changes": "the surface and its site", "here": "bare Ru(10-10)"}], "method": {"slab": "The slab was cut from the bulk crystal, with 8 atomic layers. The lowest 4 are held at the bulk's places. For this record DFT relaxed all but the 32 held atoms of the slab's 64 (Ru₆₄), in a periodic cell of 10.79 by 10.07 Å at 122° (0.92 nm²) that is 25 Å high.", "dft": "Plane-wave PAW DFT, with a cutoff of 570 eV (around which the plane waves fade out), a 3×3 mesh of k-points centred on Γ, Gaussian smearing of 0.2 eV and a dipole correction. Each gas is one molecule in a box, at the same cutoff. Structures were converged on r²SCAN+rVV10's own forces, to 0.03 eV/Å unless a doubt says otherwise, by our optimiser, in which a learned potential only chooses the next point. Each energy is then a single point with a search for lower electronic states, magnetic ones included. The values in rev-vdW-DF2 and RPBE are such single points on r²SCAN+rVV10's structures, and not those methods' own minima or saddles. RPBE has no dispersion term, so can put a state that dispersion binds, as it does a large adsorbed molecule, far too high.", "search": "Paths were searched with the potential PET-MAD (PET-MAD-S 1.6, learned from r²SCAN without spin), with D3(BJ) added. From 6 choices of reacting atoms it relaxed 95 poses with the bonds half made, tried to climb from 18 of them to saddles, and drove the bonds from 10 other starts, and found 18 paths, repeats included. The choices were of these sorts: with only F drawn to Ru; with F drawn to Ru and C to Ru. 5 of the lowest paths were then tried in DFT. The record gives one that runs downhill from the gas if there is one, and otherwise the lowest, preferring those without side reactions. Each saddle has a negative curvature in DFT, and was followed down on both sides. A lower path, or another reaction altogether, may exist. Any barrier between the gas and the path's start wasn't searched for in DFT. Beside those counts, a second search from 40 new starts, with another learned potential, offered DFT no further path. The lowest product was also sought by a second search, from new starts.", "zero_point_terms": "They are harmonic, from the vibrations of 6 atoms at and around the reacting bonds, with all the others held.", "warnings": "The optimiser's points go through the program's interface for dynamics, which can warn of a trajectory's energy whenever the search jumps to an unrelated structure. A real change of electronic state at a given structure shows against its single point, and is then listed as a doubt."}, "known_errors": ["This sort of step hasn't been checked against measurements. Where 17 saddles from the same search were set against experiments, mostly for small molecules on silicon and metals, r²SCAN+rVV10's energy from the gas was off by 0.38 eV on average (70% of their mean size), and too low in 16. In a related check of 14 measured bonds of H, O, Cl and I atoms to metals, r²SCAN+rVV10 overbound by a mean 12% (28% in the four with a halogen), where RPBE erred by 5%.", "In a random 44 steps with a whole barrier, a harder search from another seed moved that by a mean 0.04 eV (3%), and lowered no highest saddle by over 0.05 eV, but in two it found only a barrier 0.3 or 0.5 eV (5 or 48%) higher. Of eight with a partial or stray path, it lowered one by 1.05 eV (75% of those barriers' mean). Of 11 with no barrier, it gave a saddle in one. ", "Energies are electronic ones, extrapolated to no smearing, with no zero-point, thermal or entropy terms and no spin–orbit coupling. They hold for this slab and coverage, and the slab's size wasn't varied for this case."], "doubts": ["Some of these results are doubtful; see the notes after them."], "reacting_bonds": {"mechanism_searched": "One C–F bond parts. The halves were drawn towards open atoms of the surface, but are free to end anywhere, or to part further.", "site_and_mechanism": "with only F drawn to Ru", "bonds_to_break": ["F67–C65"], "pairs_that_the_search_drew_together": ["Ru57–F67"]}, "outcome": "One saddle was found on the path. The lowest product found with no other bond of the gas parted is CHF₂ (on 2 Ru) + F (on 2 Ru).", "values": [{"quantity": "barrier", "definition": "The energy of the saddle less that of the path's start.", "eV": {"r²SCAN+rVV10": 1.45, "rev-vdW-DF2": 1.28, "RPBE": 1.2}, "agreement": "The slab's 2 methods with dispersion span 0.17 eV, or 12% of r²SCAN+rVV10's value.", "zero_point_term_to_add_eV": {"r²SCAN+rVV10": -0.15}}, {"quantity": "saddle's energy from the gas", "definition": "The energy of the saddle less that of the reactants apart. It's negative where the saddle lies below the gas's level.", "eV": {"r²SCAN+rVV10": 1.04, "rev-vdW-DF2": 1.05, "RPBE": 1.45}, "agreement": "The slab's 2 methods with dispersion agree on the sign, and span 0.01 eV, or 1% of r²SCAN+rVV10's value. RPBE, without dispersion, has the same sign as r²SCAN+rVV10.", "zero_point_term_to_add_eV": {"r²SCAN+rVV10": -0.13}}, {"quantity": "reverse barrier", "definition": "The energy of the saddle less that of the path's end.", "eV": {"r²SCAN+rVV10": 0.37, "rev-vdW-DF2": 0.15, "RPBE": 0.1}, "agreement": "The slab's 2 methods with dispersion span 0.22 eV, or 59% of r²SCAN+rVV10's value.", "zero_point_term_to_add_eV": {"r²SCAN+rVV10": -0.04}}, {"quantity": "largest rise", "definition": "Each method's own largest rise from one state to a later one, between the reactants and the products, among the states that it calculated. In r²SCAN+rVV10 it's from the path's start to the saddle.", "eV": {"r²SCAN+rVV10": 1.45, "rev-vdW-DF2": 1.28, "RPBE": 1.45}, "agreement": "The slab's 2 methods with dispersion span 0.17 eV, or 12% of r²SCAN+rVV10's value.", "zero_point_term_to_add_eV": {"r²SCAN+rVV10": -0.15}}, {"quantity": "adsorption energy", "definition": "The energy of the path's start less that of the reactants apart. It's negative where the gas binds, before it reacts. Only places near the reacting sites were searched.", "eV": {"r²SCAN+rVV10": -0.41, "rev-vdW-DF2": -0.23, "RPBE": 0.24}, "agreement": "The slab's 2 methods with dispersion agree on the sign, and span 0.18 eV, or 44% of r²SCAN+rVV10's value. RPBE, without dispersion, has the opposite sign to r²SCAN+rVV10.", "zero_point_term_to_add_eV": {"r²SCAN+rVV10": 0.01}}, {"quantity": "reaction energy", "definition": "The energy of the path's end less that of the reactants apart. It's negative where the step releases energy. The product is the minimum in which this path ends, and may not be the lowest.", "eV": {"r²SCAN+rVV10": 0.67, "rev-vdW-DF2": 0.9, "RPBE": 1.35}, "agreement": "The slab's 2 methods with dispersion agree on the sign, and span 0.23 eV, or 34% of r²SCAN+rVV10's value. RPBE, without dispersion, has the same sign as r²SCAN+rVV10.", "zero_point_term_to_add_eV": {"r²SCAN+rVV10": -0.1}}, {"quantity": "reaction energy to the lowest product found", "definition": "The energy of the same bond's splitting, to the lowest product of a separate search over sites and conformers, which a learned potential proposed and DFT relaxed. No path to that product was calculated. This case's series take this value. Its route or site: with only F drawn to Ru. In it C65 is bonded to H66, F68, F69 and Ru63; F67 is bonded to Ru62 and Ru64.", "eV": {"r²SCAN+rVV10": -1.31, "rev-vdW-DF2": -1.15, "RPBE": -0.45}, "agreement": "The slab's 2 methods with dispersion agree on the sign, and span 0.16 eV, or 12% of r²SCAN+rVV10's value. RPBE, without dispersion, has the same sign as r²SCAN+rVV10."}], "rate_constants": {"about": "log₁₀ of rates in s⁻¹ over one saddle at one site, by harmonic transition-state theory. Each takes its method's energies, and r²SCAN+rVV10's quantum vibrations of the atoms that the zero-point terms cover, with those under 50 cm⁻¹ raised to that. The spread is that of the methods with dispersion. It isn't the whole error, since tunnelling, other paths, anharmonic motion and the other atoms' entropy are left out. None is given where a barrier is too low for the theory, or from a molecule that the method binds by under 3kT. They haven't been checked against measurements, and aren't rates of growth or etching.", "tables": [{"of": "From the gas over the saddle. It's for a free site and an ideal gas at 1 Torr, and holds while adsorbed molecules mostly desorb again. None is given where they would mostly fill the site.", "rates": [{"celsius": 25, "log10_per_second": {"r²SCAN+rVV10": -13.0, "rev-vdW-DF2": -13.1, "RPBE": -19.8}, "spread_in_decades": 0.1}, {"celsius": 250, "log10_per_second": {"r²SCAN+rVV10": -5.6, "rev-vdW-DF2": -5.6, "RPBE": -9.5}, "spread_in_decades": 0.0}, {"celsius": 600, "log10_per_second": {"r²SCAN+rVV10": -1.4, "rev-vdW-DF2": -1.4, "RPBE": -3.7}, "spread_in_decades": 0.0}]}, {"of": "From the path's start over the saddle. The molecule can desorb instead, so this doesn't rank gases by how readily they react.", "rates": [{"celsius": 25, "log10_per_second": {"r²SCAN+rVV10": -8.7, "rev-vdW-DF2": -5.8, "RPBE": null}, "spread_in_decades": 2.9}, {"celsius": 250, "log10_per_second": {"r²SCAN+rVV10": 1.3, "rev-vdW-DF2": 2.9, "RPBE": null}, "spread_in_decades": 1.6}, {"celsius": 600, "log10_per_second": {"r²SCAN+rVV10": 6.6, "rev-vdW-DF2": null, "RPBE": null}}]}, {"of": "Backwards from the path's end over the saddle.", "rates": [{"celsius": 25, "log10_per_second": {"r²SCAN+rVV10": 7.1, "rev-vdW-DF2": 10.9, "RPBE": 11.8}, "spread_in_decades": 3.8}, {"celsius": 250, "log10_per_second": {"r²SCAN+rVV10": 9.7, "rev-vdW-DF2": 11.9, "RPBE": null}, "spread_in_decades": 2.2}, {"celsius": 600, "log10_per_second": {"r²SCAN+rVV10": 11.1, "rev-vdW-DF2": null, "RPBE": null}}]}]}, "notes": ["DFT's first search ran out of steps or time with its best path's top at +1.04 eV from the reactants apart in r²SCAN+rVV10. It then tried the proposed paths whose lower saddles it had converged but not followed. That gave no path, so this record gives the first.", "rev-vdW-DF2's values are less sure, since the program warned of the saddle and the path's end (unconfirmed state).", "In rev-vdW-DF2 the atoms' moments differ much from r²SCAN+rVV10's in the surface before the step, the path's start, the saddle and the path's end.", "RPBE's values are less sure, since the program warned of the saddle and the path's end (unconfirmed state).", "In RPBE the atoms' moments differ much from r²SCAN+rVV10's in the surface before the step, the path's start, the saddle and the path's end."], "states": {"about": "All of these are r²SCAN+rVV10's, unless a key names another method. An atom's number is its place in the cell, and a bonded neighbour is any atom within about 1.3 times the sum of the covalent radii, which at a saddle can be a mere contact. Energies count from the surface before the step, with any arriving gas far away. An imaginary wavenumber is from DFT's curvature along a direction that the optimiser's model gave, so its size is a lower limit. Stiff vibrations are the harmonic ones above 1300 cm⁻¹, of the atoms around the reacting bonds alone. Atoms' moments are Hirshfeld's. Where a molecule has no bound empty level, its LUMO is a state of its box. A d band's centre is taken from 10 eV below the Fermi level to 5 eV above. The dipole is the whole cell's, and is positive where its positive end is on top.", "in_order": [{"state": "the surface before the step", "is": "a minimum", "bonded_neighbours_Å": {"Ru57": "8 Ru at 2.60 to 2.70"}, "bader_charges_e": {"Ru57": -0.05}, "moments_muB": {"cell": 0.0, "Ru57": 0.77}, "work_function_eV": 4.86, "d_band_centres_from_the_fermi_level_eV": {"Ru57": -1.68}, "cell's_moment_by_method_muB": {"r²SCAN+rVV10": 0.0, "rev-vdW-DF2": 0.0, "RPBE": 0.0}, "dipole_e_Å": 0.01}, {"state": "the arriving gas", "is": "a molecule of CHF₃", "lengths_Å": {"F67–C65": 1.34}, "stiff_vibrations_per_cm": [1378, 1383, 3103], "bonded_neighbours_Å": {"C65": "H66 1.09, F68 1.34, F67 1.34, F69 1.34", "F67": "C65 1.34"}, "bader_charges_e": {"C65": 1.93, "F67": -0.67}, "homo_lumo_gap_eV": {"r²SCAN+rVV10": 9.86}}, {"state": "the path's start", "is": "a minimum", "energy_eV": -0.41, "lengths_Å": {"F67–C65": 1.36, "Ru57–F67": 2.63}, "stiff_vibrations_per_cm": [1360, 1367, 3088], "bonded_neighbours_Å": {"Ru57": "8 Ru at 2.59 to 2.72", "C65": "H66 1.09, F69 1.32, F68 1.35, F67 1.36", "F67": "C65 1.36"}, "bader_charges_e": {"Ru57": 0.02, "C65": 1.87, "F67": -0.68, "sum over the atoms from the gas": -0.04}, "moments_muB": {"cell": -0.01, "Ru57": 0.58, "C65": 0.0, "F67": 0.01}, "work_function_eV": 4.66, "dipole_e_Å": 0.11}, {"state": "the saddle", "is": "a saddle", "energy_eV": 1.04, "lengths_Å": {"F67–C65": 2.32, "Ru57–F67": 1.94}, "imaginary_wavenumber_per_cm": 105, "stiff_vibrations_per_cm": [1357, 3028], "bonded_neighbours_Å": {"Ru57": "F67 1.94, 8 Ru at 2.62 to 2.73", "C65": "H66 1.09, F69 1.30, F68 1.31", "F67": "Ru57 1.94"}, "bader_charges_e": {"Ru57": 0.31, "C65": 1.41, "F67": -0.63, "sum over the atoms from the gas": -0.41}, "moments_muB": {"cell": 0.05, "Ru57": 0.45, "C65": 0.44, "F67": 0.04}, "work_function_eV": 4.9, "dipole_e_Å": -0.01}, {"state": "the path's end", "is": "a minimum", "energy_eV": 0.67, "lengths_Å": {"F67–C65": 2.92, "Ru57–F67": 1.92}, "stiff_vibrations_per_cm": [3137], "bonded_neighbours_Å": {"Ru57": "F67 1.92, 8 Ru at 2.61 to 2.74", "C65": "H66 1.09, F69 1.32, F68 1.36", "F67": "Ru57 1.92"}, "bader_charges_e": {"Ru57": 0.33, "C65": 1.2, "F67": -0.64, "sum over the atoms from the gas": -0.65}, "moments_muB": {"cell": -1.38, "Ru57": 0.52, "C65": -0.69, "F67": 0.05}, "work_function_eV": 4.98, "dipole_e_Å": -0.05}]}, "structures": {"about": "Positions in Å of the reacting groups and the atoms that hold them, with the vacuum along +z. The minima and saddles are r²SCAN+rVV10's. The slab is periodic in its plane, so two bonded atoms may be printed a cell apart.", "the path's start": "Ru57 5.40 7.44 13.70; C65 4.06 8.37 16.68; H66 4.07 9.34 16.18; F67 5.14 7.63 16.31; F68 2.96 7.66 16.32; F69 4.07 8.47 18.00", "the saddle": "Ru57 5.39 7.43 13.78; C65 4.18 9.22 16.78; H66 4.31 9.94 15.97; F67 5.35 7.54 15.72; F68 3.01 8.64 16.90; F69 4.76 9.44 17.93", "the path's end": "Ru57 5.41 7.43 13.78; C65 3.10 8.70 16.78; H66 4.14 8.90 16.55; F67 5.54 7.52 15.70; F68 2.61 7.62 16.12; F69 2.25 9.70 16.70"}, "notes_on_the_results": {"doubts": ["In r²SCAN+rVV10 this slab is slightly lower with weak magnetic moments, which are probably an artefact of the functional."]}, "run_times": ["search for the step's paths with the learned potential PET-MAD and D3(BJ) (69 atoms): 3,196 s on 16 vCPUs (AMD EPYC).", "starts for a second search with the learned potential PET-MAD and D3(BJ) (69 atoms): 342 s on 8 vCPUs (AMD EPYC).", "searches for saddles and their ends with a learned potential, and not DFT (69 atoms): 143 s on one shared H100.", "r²SCAN+rVV10 relaxation, with the learned potential PET-MAD choosing the steps, 9 runs (64 to 69 atoms): 124 to 3,130 s each on 16 vCPUs (AMD EPYC, AMD EPYC 9755, Intel Xeon, Intel Xeon 6975P-C).", "r²SCAN+rVV10 single point, with a search for lower electronic states, 12 runs (64 to 69 atoms): 2,315 to 5,366 s each on 16 vCPUs (AMD EPYC, AMD EPYC 9755, Intel Xeon, Intel Xeon Platinum 8488C).", "r²SCAN+rVV10 relaxation of a molecule in the DFT code, with the learned potential PET-MAD choosing the steps (5 atoms): 20 s on 8 vCPUs (AMD EPYC).", "r²SCAN+rVV10 single point of a molecule in the DFT code, with a search for lower electronic states (5 atoms): 22 s on 8 vCPUs (AMD EPYC).", "r²SCAN+rVV10 search for saddles and their ends in the DFT code, with the learned potential PET-MAD choosing the steps, 2 runs (69 atoms): 54,117 to 55,349 s each on 16 vCPUs (AMD EPYC 9755, Intel Xeon).", "search for the lowest product with the learned potential PET-MAD and D3(BJ) (69 atoms): 390 s on 16 vCPUs (AMD EPYC 9755).", "first guesses at the step's saddles with the learned potential PET-MAD and D3(BJ) (69 atoms): 280 s on 16 vCPUs (AMD EPYC 9755).", "relaxations with a learned potential, and not DFT (69 atoms): 33 s on one shared H100.", "checks of the proposed structures with the learned potential PET-MAD and D3(BJ) (69 atoms): 12 s on 8 vCPUs (AMD EPYC 9755).", "rev-vdW-DF2 single point, with a search for lower electronic states, 3 runs (64 to 69 atoms): 646 to 796 s each on 16 vCPUs (AMD EPYC 9755, Intel Xeon).", "RPBE single point, with a search for lower electronic states, 3 runs (64 to 69 atoms): 552 to 726 s each on 16 vCPUs (AMD EPYC 9755, Intel Xeon).", "rev-vdW-DF2 single point of a molecule in the DFT code, with a search for lower electronic states (5 atoms): 11 s on 8 vCPUs (AMD EPYC).", "RPBE single point of a molecule in the DFT code, with a search for lower electronic states (5 atoms): 7 s on 8 vCPUs (AMD EPYC).", "rev-vdW-DF2 single points on 3 structures in the DFT code, with a search for lower electronic states (69 atoms): 3,892 s on 16 vCPUs (AMD EPYC 9755).", "RPBE single points on 3 structures in the DFT code, with a search for lower electronic states (69 atoms): 3,562 s on 16 vCPUs (AMD EPYC 9755).", "r²SCAN+rVV10 force constants by finite differences in the DFT code, 7 runs (64 to 69 atoms): 2,776 to 7,043 s each on 16 vCPUs (AMD EPYC 9755, Intel Xeon, Intel Xeon 6975P-C).", "r²SCAN+rVV10 force constants by finite differences in the DFT code (5 atoms): 59 s on 8 vCPUs (AMD EPYC)."]}